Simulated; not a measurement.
{"formula": "RbKCrS3", "space_group": "C2/c", "property": "band gap", "method": {"name": "HSE06, without phonons or spin–orbit coupling", "program": "dft", "known_error": "In our tests on 44 magnetic insulators of 3d metals, HSE06 missed the measured gap, mostly an edge of absorption, by 0.7 eV on average, and was usually too wide."}, "notes": ["HSE06 can open a false gap in a magnetic chalcogenide, pnictide or intermetallic compound of V, Cr, Fe, Co or Ni that is really a metal, or make a real gap far too wide: in one of our tests three times the measured one.", "The remaining notes are on the crystal's structure and ground state.", "r²SCAN+rVV10 can choose the wrong magnetic order, or give one to a crystal that really has none."], "caution": "The crystal's structure or ground state is in some doubt; see the notes after the results.", "structure": {"cell": {"a": 7.05, "b": 14.393, "c": 6.468, "beta": 106.11}, "sites": [["Rb", "4e", 0, 0.2494, 0.25], ["K", "4e", 0, 0.5981, 0.25], ["Cr", "4e", 0, 0.9581, 0.25], ["S", "4e", 0, 0.8053, 0.25], ["S", "8f", 0.2042, 0.0429, 0.5048]], "relaxed_in": "r²SCAN+rVV10", "starting_structure": "a calculated one from the Alexandria database"}, "values": {"band_gap_eV": 1.14, "gap_type": "direct", "valence_top_at": "Γ", "conduction_bottom_at": "Γ", "least_direct_gap_eV": 1.14}, "ground_state": {"method": "r²SCAN+rVV10", "program": "dft", "energy_above_hull_meV_per_atom": 78, "band_gap_eV": 0.59, "magnetic_order": "ferromagnetic", "kind_of_order_is_decided_in_this_method": false}, "notes_on_the_results": {"notes": ["Both edges belong to the majority spin.", "The remaining notes are on the crystal's structure and ground state.", "The magnetic order is undecided, since the lowest states are too close to rank with confidence.", "The gap depends on the order: in r²SCAN+rVV10 and on the same k-points, another state, with opposed spins and no net moment, has a gap that is 0.07 eV wider."]}, "run_times": {"this_property": ["HSE06 single point with band energies (12 atoms, 24 k-points, bands at 3 k-points, spin-polarised): 37 s on 16 vCPUs (Intel Xeon)."]}}